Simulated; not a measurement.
{"formula": "In4HfTe4", "space_group": "R-3", "property": "electric field gradients and quadrupole couplings", "method": {"name": "r²SCAN+rVV10", "program": "dft", "known_error": "In our tests on 74 crystals, 83 quadrupole couplings of various elements lay typically 10% from the measured ones, and within 25% four times in five, though small ones can be far off."}, "notes": ["The gradients are for atoms at rest. Vzz is the tensor's principal value of largest size. A coupling is the size of eQVzz/h, for the isotope's tabulated quadrupole moment Q (Stone, IAEA, INDC(NDS)-0833, 2021). A site's number counts its element's sites in the structure's order.", "Spin–orbit coupling is left out, which can move the gradients at and beside In, Hf and Te. In our tests it moved some heavy elements' by next to nothing, and Bi's in Bi₂Se₃ by over half."], "caution": "The crystal's structure or ground state is in some doubt; see the notes after the results.", "values": {"sites": {"In1": {"Vzz_1e21_V_per_m2": -5.7, "asymmetry": 0.48, "Vzz_axis": "at right angles to c (towards a neighbouring Te)", "isotope": "115In", "quadrupole_coupling_size_MHz": 106, "highest_NQR_line_MHz": 17.4}, "In2": {"Vzz_1e21_V_per_m2": 5.43, "asymmetry": 0.76, "Vzz_axis": "at 74° to its shortest bond (to Te)", "isotope": "115In", "quadrupole_coupling_size_MHz": 101, "highest_NQR_line_MHz": 16.1}, "Hf1": {"Vzz_1e21_V_per_m2": -7.45, "asymmetry": 0.0, "isotope": "177Hf", "quadrupole_coupling_size_MHz": 607, "highest_NQR_line_MHz": 130}, "Hf2": {"Vzz_1e21_V_per_m2": 3.55, "asymmetry": 0.0, "isotope": "177Hf", "quadrupole_coupling_size_MHz": 289, "highest_NQR_line_MHz": 62.0}, "Te1": {"Vzz_1e21_V_per_m2": -6.97, "asymmetry": 0.66}, "Te2": {"Vzz_1e21_V_per_m2": -14.0, "asymmetry": 0.58}}}, "structure": {"cell": {"a": 14.828, "c": 13.23}, "sites": [["In", "18f", 0.0455, 0.2708, 0.8794], ["In", "18f", 0.0625, 0.2538, 0.4054], ["Hf", "3a", 0, 0, 0], ["Hf", "6c", 0, 0, 0.2608], ["Te", "18f", 0.0387, 0.1753, 0.126], ["Te", "18f", 0.048, 0.189, 0.6377]], "relaxed_in": "r²SCAN+rVV10", "starting_structure": "a guess, made by putting other elements into another crystal's structure, and relaxing or resizing it with learned potentials"}, "ground_state": {"method": "r²SCAN+rVV10", "program": "dft", "energy_above_hull_meV_per_atom": 77, "magnetic_order": "none"}, "notes_on_the_results": {"notes": ["By Löwdin's projections, In1's p orbital along the axis of Vzz holds 0.47 electrons, and the two across it 0.41 each on average; In2's p orbital along the axis of Vzz holds 0.41 electrons, and the two across it 0.49 each on average. These counts move charge from anions to cations, so they compare only between sites with like neighbours, and to about 0.03 electron. In our tests an imbalance of under 0.2 electron followed the gradient poorly.", "The remaining notes are on the crystal's structure and ground state.", "The ground state's band edges weren't searched for again with spin–orbit coupling, so its gap with that may be too wide.", "In r²SCAN+rVV10, a gap as narrow as this crystal's is often half the real one, or less."]}, "run_times": {"this_property": ["r²SCAN+rVV10 single point with electric field gradients (27 atoms, 54 k-points): 56 s on 16 vCPUs (Intel Xeon).", "r²SCAN+rVV10 single point (27 atoms, 54 k-points): 44 s on 16 vCPUs (Intel Xeon).", "Together these used 27 vCPU-minutes."]}}